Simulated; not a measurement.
{"formula": "Co3NbO8", "space_group": "Cc", "property": "magnetic ground state among collinear orders", "method": {"name": "r²SCAN+U (U = 2.3 eV on Co)", "program": "dft", "known_error": "On oxides and halides with a U in our tests, it told rightly whether a magnet has a net moment or is an antiferromagnet in 158 of 184, missed measured ordered moments by 0.3 μB on average, and gave an order to 10 of 11 that really have none. Its competing phases and elements may have used any of our builds. Put on one zero, their energies agreed within 0.13 meV per atom in nine of ten, but about one magnetic run in fifty ended in another state."}, "notes": ["The moments are spins alone, and a site's is that within a sphere whose radius is about 0.4 of its atom's shortest bond.", "A label such as Co1 counts that element's sites, in the structure's order.", "In our tests on oxides, the gap in r²SCAN with a U missed measured ones by 0.5 eV on average, and was about as often too wide as too narrow."], "caution": "Some of these results are doubtful; see the notes after them.", "values": {"magnetic_order": "antiferromagnetic", "kind_of_order_is_decided_in_this_method": true, "net_moment_μB_per_formula_unit": 0.0, "site_moments_μB": {"Co1": [1.01, -1.01], "Co3": [1.02, -1.02], "O1": [0.03, -0.03], "O2": [0.05, -0.05], "O4": [0.07, -0.07], "O5": [0.1, -0.1], "O7": [0.08, -0.08]}, "list_of_orders": [{"order": "the ground state's order (spins opposed in all of the Co1–Co3 pairs at 2.78 Å, all at 2.83 Å, none at 4.81 Å and all of the Co1–Co1 pairs at 4.85 Å)", "energy_meV_per_magnetic_atom": -5.7}, {"order": "spins opposed in all of the Co1–Co3 pairs at 2.78 Å, all at 2.83 Å, all at 4.81 Å and none of the Co1–Co1 pairs at 4.85 Å", "energy_meV_per_magnetic_atom": -5.7}, {"order": "spins opposed in half of the Co1–Co3 pairs at 2.78 Å, half at 2.83 Å, half at 4.81 Å and none of the Co1–Co1 pairs at 4.85 Å", "energy_meV_per_magnetic_atom": -2.9}, {"order": "parallel spins", "energy_meV_per_magnetic_atom": 0}]}, "structure": {"cell": {"a": 5.659, "b": 9.698, "c": 9.093, "beta": 90.23}, "sites": [["Co", "4a", 0, 0.087, 0], ["Co", "4a", 0.0051, 0.4129, 0.5001], ["Co", "4a", 0.2516, 0.1656, 0.5022], ["Nb", "4a", 0.2451, 0.337, 0.7834], ["O", "4a", 0.0057, 0.0781, 0.3878], ["O", "4a", 0.0333, 0.2542, 0.6194], ["O", "4a", 0.2491, 0.1661, 0.8884], ["O", "4a", 0.2515, 0.3274, 0.3965], ["O", "4a", 0.2537, 0.0001, 0.5994], ["O", "4a", 0.2595, 0.481, 0.6147], ["O", "4a", 0.4788, 0.2575, 0.6152], ["O", "4a", 0.496, 0.0799, 0.3845]], "relaxed_in": "r²SCAN+U (U = 2.3 eV on Co)", "starting_structure": "a calculated one from the Materials Project"}, "ground_state": {"method": "r²SCAN+U", "program": "dft", "energy_above_hull_meV_per_atom": 164}, "notes_on_the_results": {"notes": ["By their coarse meshes of k-points, the list's energies can be several meV off.", "Spins are opposed in all of the Co1–Co3 pairs at 2.78 Å and in all at 2.83 Å.", "This is the lowest state found from 17 collinear starts. The list's distances and energies, per magnetic atom, are from rougher runs with fewer k-points, on the structure relaxed from parallel spins. With the two compared states relaxed and with the full k-points, this state lies 6.0 meV per magnetic atom below parallel spins. The list leaves out further states, from −2.9 up. The atoms that count as magnetic here are 2/3 of the Co.", "The electrons with a U may settle in several states, and this is the lowest that a search found in this cell. A run that starts from free atoms' orbitals, with high parallel spins, ends instead in a metal with moments of 2.8 μB. That lies 218 meV per atom above the lowest state that a search of the orbitals finds, with both on a starting guess that a learned potential had relaxed and DFT hadn't."]}}